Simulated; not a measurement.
{"formula": "Rb6MgBr8", "space_group": "Fm-3m", "property": "electric field gradients and quadrupole couplings", "method": {"name": "r²SCAN+rVV10", "program": "dft", "known_error": "In our tests on 74 crystals, 83 quadrupole couplings of various elements lay typically 10% from the measured ones, and within 25% four times in five, though small ones can be far off."}, "notes": ["The gradients are for atoms at rest. Vzz is the tensor's principal value of largest size. A coupling is the size of eQVzz/h, for the isotope's tabulated quadrupole moment Q (Stone, IAEA, INDC(NDS)-0833, 2021). A site's number counts its element's sites in the structure's order.", "The remaining notes are on the crystal's structure and ground state.", "The gap of a halide in r²SCAN+rVV10 is typically 25 to 35% too narrow, by our tests."], "structure": {"cell": {"a": 13.46}, "sites": [["Rb", "24d", 0, 0.25, 0.25], ["Mg", "4a", 0, 0, 0], ["Br", "8c", 0.25, 0.25, 0.25], ["Br", "24e", 0.2033, 0, 0]], "relaxed_in": "r²SCAN+rVV10", "starting_structure": "a calculated one, made by putting other elements into a structure from the Materials Project or the Crystallography Open Database and relaxing it with the learned potential PET-OMat"}, "values": {"sites": {"Rb": {"Vzz_1e21_V_per_m2": 3.45, "asymmetry": 0.62, "isotope": "87Rb", "quadrupole_coupling_size_MHz": 11.1, "highest_NQR_line_MHz": 5.92}, "Mg": {"Vzz_1e21_V_per_m2": 0.0}, "Br1": {"Vzz_1e21_V_per_m2": 0.0}, "Br2": {"Vzz_1e21_V_per_m2": 9.42, "asymmetry": 0.0, "Vzz_axis": "along ⟨100⟩ (towards a neighbouring Mg)", "isotope": "79Br", "quadrupole_coupling_size_MHz": 70.3, "highest_NQR_line_MHz": 35.2}}}, "ground_state": {"method": "r²SCAN+rVV10", "program": "dft", "energy_above_hull_meV_per_atom": 37, "magnetic_order": "none"}, "notes_on_the_results": {"notes": ["By Löwdin's projections, Br2's p orbital along the axis of Vzz holds 1.90 electrons, and the two across it 1.94 each on average. These counts move charge from anions to cations, so they compare only between sites with like neighbours, and to about 0.03 electron. In our tests an imbalance of under 0.2 electron followed the gradient poorly."]}, "run_times": {"this_property": ["r²SCAN+rVV10 single point with electric field gradients (15 atoms, 4×4×4 k-mesh): 29 s on 4 vCPUs (Intel Xeon).", "r²SCAN+rVV10 single point (15 atoms, 4×4×4 k-mesh): 36 s on 4 vCPUs (Intel Xeon).", "Together these used 4.3 vCPU-minutes."]}}